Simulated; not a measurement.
{"formula": "Rb2PuBr6", "space_group": "Fm-3m", "property": "refractive index and optical absorption", "method": {"name": "r²SCAN+rVV10 by independent particles, moved to HSE06's gap, without excitons, local fields, phonons or spin–orbit coupling", "program": "dft", "known_error": "We have no test on magnets, and in our tests on 54 other crystals with direct gaps over 1.2 eV, it missed the refractive index measured below the gap by 3% on average."}, "notes": ["Spin–orbit coupling, which is left out, splits a partly filled f shell, and may change the gap and this spectrum markedly.", "The onsets share the error of HSE06's gap. We have no test on such magnets, and in our tests on four magnetic dioxides of actinides HSE06 missed the measured gap by 0.3 eV on average.", "The remaining notes are on the crystal's structure and ground state.", "A partly filled 5f shell has several states in r²SCAN, and a calculation can end in one that is up to 0.1 eV per atom above the lowest, with another gap and another ranking of the magnetic orders.", "r²SCAN puts the filled 5f levels of plutonium too high and the empty ones too low, so the real gap may be much wider than r²SCAN's, as it was by 1.5 to 2 eV in our tests of three dioxides.", "r²SCAN+rVV10 can choose the wrong magnetic order, or give one to a crystal that really has none."], "caution": "Some of these results are doubtful; see the notes after them.", "structure": {"cell": {"a": 10.781}, "sites": [["Rb", "8c", 0.25, 0.25, 0.25], ["Pu", "4a", 0, 0, 0], ["Br", "24e", 0.254, 0, 0]], "relaxed_in": "r²SCAN+rVV10", "starting_structure": "a calculated one from the Alexandria database"}, "values": {"refractive_index_at_long_wavelengths": 1.85, "electronic_permittivity": 3.44, "refractive_index_at_589_nm": 1.93, "abbe_number": null, "onset_of_direct_absorption_at_1_per_μm_eV": 2.65, "onset_above_band_gap_eV": 0.33, "onset_of_direct_absorption_at_10_per_μm_eV": 3.6, "direct_absorption_at_589_nm_per_μm": 0, "efficiency_of_an_ideal_solar_cell_0.5_μm_thick_by_direct_absorption_percent": 8.6}, "ground_state": {"method": "r²SCAN+rVV10", "program": "dft", "energy_above_hull_meV_per_atom": 17, "magnetic_order": "antiferromagnetic"}, "notes_on_the_results": {"notes": ["Every transition is moved up by 1.58 eV, which makes the least direct gap 2.35 eV, as in HSE06. The band gap in HSE06 is 2.32 eV, and without phonons nothing is absorbed between the two.", "The transition across r²SCAN+rVV10's least direct gap is forbidden or nearly so: its Kane energy 2|p|²/m is under 0.01 eV. No transition at that point up to 3.0 eV higher has a mean Kane energy of 1 eV.", "Direct absorption that is under 1 per μm, but can still matter in a thick piece, begins at the least direct gap of 2.35 eV.", "Some polarisation reaches 1 per μm at 2.59 eV, and at 3.06 eV all of them do, a spread of 0.47 eV. In between, the strongest absorption falls back to 1.4 per μm, at 2.87 eV.", "Up to 9 eV, the mean ε₂, smoothed by 0.1 eV, has 5 peaks, of which the lowest in energy and the most prominent are 0.68 at 3.0 eV, 1.5 at 5.3 eV, 2.1 at 6.2 eV and 2.5 at 7.7 eV.", "The mean index rises by 0.1165 from 656 to 486 nm, for an Abbe number of 8.0, which doesn't count, since the crystal absorbs at or near those wavelengths.", "Sunlight (AM1.5G) offers 8.7 mA/cm² above the band gap of 2.32 eV, of which a film 500 nm thick on a mirror, with no reflection at its front, absorbs 4.7. With only the radiative loss of a perfect absorber with that gap, a film's efficiency would be 8.6%. That is as uncertain as the absorption near the edge.", "The shift exceeds the gap that it corrects, so the strength of the absorption near the edge is uncertain. Where that absorption is strong, the index is uncertain too, even at long wavelengths. In a magnet one shift for all transitions is crude, and those within an ion's own shell, which colour many such crystals, are missing. Its magnetic order, with its orbitals, has less symmetry than the given structure, and so adds to any difference between polarisations. Domains, or warmth, would average that part out. With Pu, spin–orbit coupling could lower the edge by anything from almost nothing to about 1.2 eV, and no value from this spectrum is corrected for that. If p, d or f levels of Pu form a band edge, spin–orbit coupling mixes them, which can brighten a weak or forbidden transition, though not one that parity forbids, and can shrink the spread between polarisations. r²SCAN+rVV10 misplaces the f levels of Pu, so the transitions from or to them are unreliable.", "The order of its spins splits polarisations that the given structure makes alike, so the spread of the onsets is unsure, and the birefringence may owe something to that order.", "The remaining notes are on the crystal's structure and ground state.", "The crystal lies 17 meV per atom above another structure of this formula, one built by analogy with a form of Rb₂PuCl₆, in space group P6_3mc.", "The ground state's moments on plutonium are the spins alone, without the orbital moments that spin–orbit coupling brings. The real moments on plutonium, and their order, may be quite different, or they may vanish.", "In its magnetic order, a distortion strains the crystal by up to 0.6%, which is averaged out in the structure that is given."]}, "run_times": {"this_property": ["HSE06 single point with band energies (18 atoms, 16 k-points, bands at 2 k-points, spin-polarised): 3.9 min on 16 vCPUs (AMD EPYC).", "HSE06 single point with band energies (18 atoms, 16 k-points, bands at 2 k-points, spin-polarised): 6.0 min on 32 vCPUs (Intel Xeon).", "PBEsol+U single point, 2 runs (18 atoms, 4 k-points, spin-polarised): 8 to 40 s each on 4 vCPUs (AMD EPYC).", "PBEsol+U search for the lowest filling of the orbitals (18 atoms, 4 k-points, spin-polarised, light settings): 64 s on 4 vCPUs (AMD EPYC).", "r²SCAN+rVV10 single point with independent-particle optics, 2 runs (18 atoms, 64 k-points, spin-polarised): 67 s (1 k-point for the optics, 55 empty bands) and 26 min (131 empty bands, k·p interpolation between the k-points) on 16 vCPUs.", "Together these used 12 vCPU-hours."]}}